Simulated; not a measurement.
{"material": "amorphous Si₈₃Zr₁₂La₅ oxide", "family": "silicate glasses and oxynitrides", "design": {"base": "Si", "second": "La", "second_percent": 5, "third": "Zr", "third_percent": 12, "fourth": null, "fourth_percent": 0, "nitrogen": 0}, "nominal_atomic_percent": {"La": 1.68, "O": 66.39, "Si": 27.9, "Zr": 4.03}, "method": "The learned potential PET-MAD-S 1.6 cooled 6 melts of about 101 atoms (starting temperature 4100 to 4400 K) at 90 to 98 K/ps, with its pressure corrected to DFT's, to 45% of their starting temperature, and then to 300 K in a few ps. r²SCAN+rVV10 then relaxed each glass's atoms and volume at 0 K. Springs kept the hot anions from pairing. So fast a quench leaves more disorder than a real glass has, and the composition may really crystallise or unmix. VASP then calculated the cells in r²SCAN+rVV10 at one k-point, without spin. A cell counts as relaxed if no force is over 0.15 eV/Å. A learned potential proposes how the ions follow a strain or a field, and directions in which it slides are pinned. That can leave one cell's modulus a fifth too high. The moduli are Voigt's averages, an upper bound. Neighbours are counted within 1.32 times the cation's usual distance to its three nearest anions, and their means are over the cations. The mean bond length averages each kind of bond's median. The formation energy is from the elements' crystals and molecules, whose runs had their own cutoff and k-meshes, with no correction. The electrons' responses are plain r²SCAN's. The spectrum is of independent electrons on a finer mesh, with the empty bands raised by HSE06's shift. Tauc's line is fitted where α is 30,000 to 200,000 per cm, and no gap is given where it ends well below the cells' lowest transitions. The index is at 633 nm, from ε∞ in a finite field, with that spectrum's dispersion.", "check_against_measurements": {"summary": "Against measurements on dense films and bulk glasses of oxides and oxynitrides, this method's mean error, and its root-mean-square error in a change, were: density 1% low and 5% (45 cases); Young's modulus 18% low and 21% (29 cases); index 1% high and 3% (34 cases); dielectric constant κ 3% low and 37% (76 cases); Tauc gap 13% low and 23% (31 cases, and 1 with no value). Over amorphous materials of all sorts, they were 1% high and 2% for 50 bond lengths, and 1% high and 13% for 53 coordination numbers. No formation energy or thermal conductivity was compared.", "properties": {"density": {"bar": "met", "least_change_taken_as_resolved": "12%"}, "Young's modulus": {"bar": "missed, with an error in a change of 21% (23% among films), against a bar of 11% and 64% for predicting no change", "least_change_taken_as_resolved": "26%"}, "refractive index": {"bar": "missed, with an error in a change of 4.1% among films, against a bar of 3.5% and 19% for predicting no change", "least_change_taken_as_resolved": "7%"}, "dielectric constant κ": {"bar": "missed, with an error in a change of 37% (45% among films), against a bar of 15% and 90% for predicting no change", "least_change_taken_as_resolved": "45%"}, "Tauc gap": {"bar": "missed, with an error in a change of 23%, against a bar of 9% and 39% for predicting no change", "least_change_taken_as_resolved": "26%"}, "mean bond length": {"bar": "missed, with an error in a change of 2.7% among films, against a bar of 2% and 22% for predicting no change", "least_change_taken_as_resolved": "4%"}, "mean coordination number": {"bar": "missed, with an error in a change of 13% (15% among films), against a bar of 10% and 69% for predicting no change", "least_change_taken_as_resolved": "17%"}}}, "density_g_per_cm3": {"mean": 2.766, "standard_error": 0.04, "cells": 6}, "youngs_modulus_gpa": {"mean": 63.646, "standard_error": 3.955, "cells": 6}, "refractive_index": {"mean": 1.566, "standard_error": 0.014, "cells": 4}, "static_dielectric_constant": {"mean": 6.108, "standard_error": 0.397, "cells": 4}, "tauc_gap_ev": {"mean": 5.972, "standard_error": 0.115, "cells": 4}, "mean_coordination": {"mean": 4.23, "standard_error": 0.035, "cells": 6}, "mean_bond_length_angstrom": {"mean": 1.742, "standard_error": 0.013, "cells": 6}, "formation_energy_ev_per_atom": {"mean": -3.07, "standard_error": 0.006, "cells": 6}, "reuss_lower_bound_on_youngs_modulus_gpa": 49.077, "neighbours": {"La": {"O": {"number": 5.7, "median_distance_angstrom": 2.532}}, "O": {"La": {"number": 0.141, "median_distance_angstrom": 2.532}, "Si": {"number": 1.68, "median_distance_angstrom": 1.623}, "Zr": {"number": 0.32, "median_distance_angstrom": 2.019}}, "Si": {"O": {"number": 4.006, "median_distance_angstrom": 1.623}}, "Zr": {"O": {"number": 5.16, "median_distance_angstrom": 2.019}}}, "spectrum": {"note": "Near and below the gap it includes the defect states that so fast a quench leaves.", "photon_energy_ev": [5.0, 5.5, 6.0, 6.5, 7.0, 7.5, 8.0, 8.5, 9.0], "epsilon_2": [0.0, 0.0, 0.003, 0.055, 0.349, 0.775, 0.987, 1.105, 1.18]}, "notes_on_the_results": {"remarks": ["HSE06's highest filled and lowest empty levels at Γ, which may be a defect's, lie 6.09, 5.85, 5.83, 5.88 eV apart in the cells. It puts the six levels on each side of the gap 1.31 eV further apart, on average, than r²SCAN does.", "Tauc's line is fitted to the cells' mean r²SCAN spectrum of independent electrons, raised by that much, where α is 30,000 to 200,000 cm⁻¹. α first reaches 10,000 cm⁻¹ at 6.50 eV and 100,000 cm⁻¹ at 7.25 eV.", "The cells' own indices are 1.557, 1.586, 1.532, 1.590, and those cells' mean density is 2.768 g/cm³."]}, "run_times": ["melt and quench on the learned potential PET-MAD-S 1.6 (with VASP's single points, to correct its pressure), 6 runs (101 to 102 atoms): 4,883 to 7,198 s each on 4 vCPUs (AMD EPYC).", "r²SCAN+rVV10 relaxation in VASP, 6 runs (101 to 102 atoms): 297 to 845 s each on 16 vCPUs (AMD EPYC, Intel Xeon).", "r²SCAN response to a field in VASP, 4 runs (101 atoms): 1,701 to 4,045 s each on 16 vCPUs (AMD EPYC, Intel Xeon).", "r²SCAN+rVV10 force constants in VASP, 4 runs (101 atoms): 535 to 880 s each on 16 vCPUs (AMD EPYC, Intel Xeon).", "r²SCAN+rVV10 elastic constants in VASP, 6 runs (101 to 102 atoms): 636 to 2,030 s each on 16 vCPUs (AMD EPYC, Intel Xeon).", "HSE06 levels in VASP, 4 runs (101 atoms): 167 to 270 s each on 16 vCPUs (AMD EPYC, Intel Xeon).", "r²SCAN optical spectrum in VASP, 4 runs (101 atoms): 544 to 1,082 s each on 16 vCPUs (AMD EPYC, Intel Xeon).", "r²SCAN response to a field in VASP (again, by damped steps, as the Born charges had missed their sum rule) (101 atoms): 1,112 s on 16 vCPUs (Intel Xeon)."]}